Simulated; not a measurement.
{"formula": "Tl2BaUCl8", "space_group": "Pmmm", "property": "band gap", "method": {"name": "HSE06, without phonons or spin–orbit coupling", "program": "dft", "known_error": "We have no test on such magnets, and in our tests on four magnetic dioxides of actinides HSE06 missed the measured gap by 0.3 eV on average."}, "notes": ["Spin–orbit coupling, which is left out, splits a partly filled f shell, and may change this gap markedly.", "Coordinates of k are in the reciprocal axes of the conventional cell.", "The remaining notes are on the crystal's structure and ground state.", "A partly filled 5f shell has several states in r²SCAN, and a calculation can end in one that is up to 0.1 eV per atom above the lowest, with another gap and another ranking of the magnetic orders. In our tests against measurement, r²SCAN bound uranium's fluorides and chlorides too strongly, by 0.06 to 0.24 eV per atom, and most at its highest valences.", "The ground state's moments on uranium are the spins alone, without the orbital moments that spin–orbit coupling brings. The real moments on uranium, and their order, may be quite different, or they may vanish.", "r²SCAN puts the filled 5f levels of uranium too high and the empty ones too low, so the real gap may be much wider than r²SCAN's, as it was by 1.5 to 2 eV in our tests of three dioxides.", "r²SCAN+rVV10 can choose the wrong magnetic order, or give one to a crystal that really has none."], "caution": "The crystal's structure or ground state is in some doubt; see the notes after the results.", "values": {"band_gap_eV": 2.57, "gap_type": "direct", "valence_top_at": "zone-boundary point k = (0, 0.5, 0)", "conduction_bottom_at": "zone-boundary point k = (0, 0.5, 0)", "least_direct_gap_eV": 2.57, "band_gap_with_spin_orbit_eV": null}, "structure": {"cell": {"a": 4.913, "b": 7.515, "c": 9.808}, "sites": [["Tl", "2q", 0, 0, 0.2506], ["Ba", "1f", 0.5, 0.5, 0], ["U", "1h", 0.5, 0.5, 0.5], ["Cl", "2m", 0, 0.2514, 0], ["Cl", "2n", 0, 0.2981, 0.5], ["Cl", "4v", 0.5, 0.2792, 0.2833]], "relaxed_in": "r²SCAN+rVV10", "starting_structure": "a calculated one from the Alexandria database"}, "ground_state": {"method": "r²SCAN+rVV10", "program": "dft", "energy_above_hull_meV_per_atom": 50, "band_gap_eV": 0.83, "band_gap_with_spin_orbit_eV": 0.62, "magnetic_order": "ferromagnetic", "kind_of_order_is_decided_in_this_method": false}, "notes_on_the_results": {"notes": ["Both edges belong to the majority spin.", "HSE06 with spin–orbit coupling isn't set up here for magnets. The change that the coupling makes in r²SCAN+rVV10 would leave a gap of 2.36 eV, but what it does to this partly filled shell there needn't hold in HSE06.", "The remaining notes are on the crystal's structure and ground state.", "The crystal's relaxation began in space group P2/m with 12 atoms in the primitive cell, and ended within 0.03 Å of the higher symmetry of space group Pmmm.", "The crystal's strongest bonds, judged by their lengths, formed layers before its relaxation, and now form a three-dimensional network.", "The magnetic order is undecided, since the lowest states are too close to rank with confidence."]}, "run_times": {"this_property": ["HSE06 single point with band energies, 2 runs (12 atoms, 24 k-points, bands at 4 k-points, spin-polarised): 5.8 to 5.9 min each on 16 vCPUs (Intel Xeon).", "PBEsol+U single point, 2 runs (12 atoms, 12 k-points, spin-polarised): 25 to 34 s each on 4 vCPUs (Intel Xeon).", "PBEsol+U search for the lowest filling of the orbitals (12 atoms, 12 k-points, spin-polarised, light settings): 85 s on 4 vCPUs (Intel Xeon).", "Together these used 3.3 vCPU-hours."]}}